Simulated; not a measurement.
{"formula": "Ca2In", "space_group": "P6_3/mmc", "property": "relaxed structure and formation energy", "method": {"name": "r²SCAN", "program": "dft", "known_error": "On alloys and other crystals with few anions or none in our tests, it missed measured formation enthalpies by 0.05 eV per atom and volumes by 1.5% on average. Its competing phases and elements may have used any of our builds. Put on one zero, their energies agreed within 0.13 meV per atom in nine of ten, but about one magnetic run in fifty ended in another state."}, "notes": ["A learned potential took the relaxation's first steps, and DFT finished it. No distortion of lower symmetry was looked for, except any that an order of spins or orbitals brings, so the crystal may be unstable against one.", "The hull is built from a list of measured and predicted phases of these elements, in the same method. Most of those were relaxed by a learned potential and then loosely by DFT, which in a few left the potential's cell as it was.", "The states at the Fermi level are averaged over about 0.1 eV.", "A label such as Ca1 counts that element's sites, in the structure's order.", "The formation energy is relative to fcc Ca and tetragonal In."], "structure": {"cell": {"a": 5.547, "c": 7.137}, "sites": [["Ca", "2a", 0, 0, 0], ["Ca", "2c", "1/3", "2/3", 0.25], ["In", "2d", "1/3", "2/3", 0.75]], "relaxed_in": "r²SCAN", "before_relaxation": {"source": "a calculated one from the Alexandria database", "space_group": "P6_3/mmc", "cell": {"a": 5.579, "c": 7.09}, "sites": [["Ca", "2a", 0, 0, 0], ["Ca", "2c", "1/3", "2/3", 0.25], ["In", "2d", "1/3", "2/3", 0.75]]}}, "values": {"formation_energy_eV_per_atom": -0.441, "energy_above_hull_meV_per_atom": 26, "cohesive_energy_eV_per_atom": 2.63, "band_gap_eV": 0.0, "states_at_fermi_level_per_eV_per_atom": 1.16, "unenhanced_sommerfeld_coefficient_mJ_per_K2_per_mol_of_atoms": 2.74, "density_g_per_cm3": 3.4, "volume_Å3_per_atom": 31.7, "magnetic_order": "none", "dimensions_of_bonding": 3, "is_polar": false, "nearest_neighbours_Å": {"Ca–In": 3.2, "Ca–Ca": 3.57}, "neighbours": {"Ca1": "8 Ca (2 at 3.57 and 6 at 3.67 Å) and 6 In at 3.67 Å", "Ca2": "5 In (3 at 3.20 and 2 at 3.57 Å) and 6 Ca at 3.67 Å", "In": "11 Ca (3 at 3.20, 2 at 3.57 and 6 at 3.67 Å)"}, "lowest_mixture_of_other_formulas": [{"formula": "Ca8In3", "space_group": "P-1", "share_of_atoms": 0.733, "formation_energy_eV_per_atom": -0.423, "structure_is_from": "the Materials Project"}, {"formula": "CaIn", "space_group": "I4/mmm", "share_of_atoms": 0.267, "formation_energy_eV_per_atom": -0.586, "structure_is_from": "the Materials Project"}], "energy_above_that_mixture_meV_per_atom": 25}, "measured": ["Measured on Ca2In (Pnma): volume 32.53 Å³/atom (diffraction)."], "notes_on_the_results": {"notes": ["The crystal lies 26 meV per atom above another structure of this formula, a measured one (COD 7222694) in space group Pnma. That structure has a formation energy of −0.468 eV per atom and 32.1 Å³ per atom, and is listed with 12 atoms in its primitive cell. On its own mesh of k-points, that structure's gap is zero in r²SCAN.", "No lower state came from starting with parallel or opposed spins."]}, "run_times": {"relaxation_and_ground_state": ["The learned potential PET-MAD, first guess at the structure, which DFT may not use (6 atoms): 18 s on 4 vCPUs (AMD EPYC).", "r²SCAN single point, 9 runs (6 atoms): from 5 s (294 k-points, light settings) to 16 s (245 k-points, spin-polarised, light settings) on 4 vCPUs, summing to 90 s.", "r²SCAN single point, 4 runs (12 atoms, spin-polarised, light settings): from 8 s (147 k-points) to 19 s (120 k-points) on 16 vCPUs, summing to 51 s.", "r²SCAN relaxation (6 atoms, 294 k-points, 4 steps): 9 s on 4 vCPUs (AMD EPYC).", "r²SCAN single point with band energies (6 atoms, 294 k-points, bands at 109 k-points): 11 s on 4 vCPUs (Intel Xeon).", "Together these used 22 vCPU-minutes."]}}